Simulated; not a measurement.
{"formula": "Si", "space_group": "Fd-3m", "property": "the elastic constants, and the bulk, shear and Young's moduli", "method": {"name": "small strains, starting from the crystal as relaxed in PBE", "program": "our DFT code", "run_in": "PBE", "as_run": ["Our DFT code strained the relaxed crystal, in PBE."], "in_general": "The cell is strained slightly along each independent direction, its atoms are relaxed, and the elastic constants are read from the stresses, in the ground state's own method and magnetic order. The moduli are Hill's means for a dense polycrystal at 0 K. They say how a perfect crystal gives at first, and nothing of when it yields or breaks. Our DFT code, VASP or ABINIT gives the forces and stresses, and our own scripts fit the constants to them. Outside our DFT code they also relax the atoms, and they correct VASP's stress for its cutoff."}, "notes": ["Our DFT code strained the relaxed crystal, in PBE."], "values": {"bulk_modulus_in_GPa": 89, "shear_modulus_in_GPa": 62, "Young's_modulus_in_GPa": 151}, "structure": {"origin_choice": 2, "cell": {"a": 5.47}, "sites": [["Si", "8a", 0.125, 0.125, 0.125]], "relaxed_in": "PBE", "starting_structure": "a measured one from the Crystallography Open Database"}, "notes_on_the_results": {"notes": ["Elastic constants in GPa (atoms relaxed under strains of about 1%): C₁₁ = 153, C₁₂ = 56.8, C₄₄ = 74.1.", "A polycrystal, by Hill's mean: bulk modulus 88.8 GPa, shear modulus 62.3 GPa, Young's modulus 151 GPa, Poisson's ratio 0.22."]}, "run_times": {"this_calculation": ["Our DFT code, PBE relaxation in a fixed cell for the elastic constants, 2 runs (2 atoms, 11×11×11 k-mesh, 3 steps): 3 to 4 s each on 4 vCPUs (Intel Xeon)."]}}